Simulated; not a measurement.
{"material": "amorphous Sc₀.₆Ge₀.₄O₁.₇ on 4H-SiC", "family": "amorphous insulators on GaN and silicon carbide", "design": {"channel": "4H-SiC", "host": "Sc", "guest": "Ge", "share": 0.4, "nitrogen": 0}, "what": "one periodic stack of amorphous Sc₀.₆Ge₀.₄O₁.₇ and 4H-SiC(0001), with two interfaces", "formula": "Sc24C120Ge16H24O80Si120", "method": "Quenched from the melt with the learned potential PET-MAD, and partly relaxed in r²SCAN with the channel's inner planes held. The barriers use this stack's line-up, HSE06 edges for the channel, and dielectric-dependent PBE0 edges for the vibrating glass. The channel is two mirrored halves, whose backs are capped with hydrogen and face each other across a gap.", "check_against_measurements": {"summary": "Barriers for holes were compared with 18 photoemission values from three groups, mostly of simple oxides on GaN. A change of insulator within one group's values was 0.63 eV off, against 1.03 eV for predicting no change, but among the metal oxides alone it was hardly better than predicting no change. Barriers for electrons failed the same check (1.6 eV off, no better than no change), and oxynitrides, the interface's own dipole and the other properties are unchecked.", "properties": {"barrier for holes": {"bar": "missed, with an error in a change of 0.63 eV, where 0.5 was allowed and predicting no change gives 1.03", "least_change_taken_as_resolved": "0.65 eV"}}, "failed": {"barrier for electrons": "an error in a change of 1.63 eV, against a bar of 0.50 and 1.60 for predicting no change"}}, "known_limit": "Against 12 measured cases on GaN and SiC, ten of this method's conduction edges were within about 0.8 eV, as often high as low. MgO's was about 3 eV too low, and that of an oxide of Al and Ti 1.5 eV too high. So a change in the barrier for electrons between insulators was no better than predicting none.", "caveats": ["By our own rule, a cell is partly crystallised if its cations' strongest Bragg peak is over half a perfect crystal's. Glassy ones have 0.15 to 0.4 of it, and some lie between.", "The hybrid's gaps of these glasses can miss those of real films by about 2 eV either way. Silica's is 9.9 eV against a measured 8.9 (Afanas'ev and Stesmans, 2000), and MgO's barriers on GaN are 2.3 eV for holes and 0.1 for electrons, against a measured 1.2 and 2.8 (Supardan and colleagues, 2019)."], "quench_ps": 14.4, "partly_crystallised": false, "strongest_bragg_peak_of_the_cations": 0.243, "barriers_ev": {"electrons": 0.148, "holes": 2.763}, "r2scan_gap_at_one_k_point_ev": 2.377, "largest_force_left_ev_angstrom": 0.103, "structure_from_learned_potential": {"lattice_angstrom": [[9.228, 5.328, 0.0], [-9.228, 5.328, 0.0], [0.0, 0.0, 45.823]], "sites_fractional": [["Si", 0.9999, 0.5054, 0.5986], ["Si", 0.1686, 0.8399, 0.598], ["Si", 0.0031, 0.0033, 0.5949], ["Si", 0.1703, 0.3341, 0.5989], ["Si", 0.3294, 0.6652, 0.5984], ["Si", 0.3382, 0.1698, 0.5999], ["Si", 0.5029, 0.5042, 0.5976], ["Si", 0.6675, 0.8369, 0.5985], ["Si", 0.5033, 0.0022, 0.5983], ["Si", 0.6712, 0.3399, 0.5997], ["Si", 0.8356, 0.672, 0.5961], ["Si", 0.8384, 0.1693, 0.599], ["C", 0.1671, 0.6716, 0.5847], ["C", 0.3369, 0.0037, 0.585], ["C", 0.1718, 0.1697, 0.5842], ["C", 0.3339, 0.5011, 0.5844], ["C", 0.4993, 0.8332, 0.5849], ["C", 0.5022, 0.3357, 0.5851], ["C", 0.6683, 0.6712, 0.5842], ["C", 0.8342, 0.002, 0.5839], ["C", 0.6707, 0.1704, 0.5856], ["C", 0.8342, 0.5043, 0.5837], ["C", 0.0027, 0.8362, 0.5831], ["C", 0.0037, 0.3372, 0.5856], ["Si", 0.1666, 0.6677, 0.5434], ["Si", 0.334, 0.0008, 0.5435], ["Si", 0.1683, 0.1678, 0.5431], ["Si", 0.333, 0.4999, 0.5433], ["Si", 0.4996, 0.8331, 0.5435], ["Si", 0.5002, 0.3333, 0.5437], ["Si", 0.6666, 0.6673, 0.543], ["Si", 0.8329, 0.0003, 0.5429], ["Si", 0.6676, 0.1677, 0.5438], ["Si", 0.8331, 0.5003, 0.543], ["Si", 0.0006, 0.8334, 0.5423], ["Si", 0.0005, 0.3339, 0.5438], ["C", 0.1667, 0.5, 0.5295], ["C", 0.3333, 0.8333, 0.5295], ["C", 0.1667, 1.0, 0.5295], ["C", 0.3333, 0.3333, 0.5295], ["C", 0.5, 0.6667, 0.5295], ["C", 0.5, 0.1667, 0.5295], ["C", 0.6667, 0.5, 0.5295], ["C", 0.8333, 0.8333, 0.5295], ["C", 0.6667, 1.0, 0.5295], ["C", 0.8333, 0.3333, 0.5295], ["C", 0.0, 0.6667, 0.5295], ["C", 0.0, 0.1667, 0.5295], ["Si", 0.1667, 0.5, 0.4882], ["Si", 0.3333, 0.8333, 0.4882], ["Si", 0.1667, 1.0, 0.4882], ["Si", 0.3333, 0.3333, 0.4882], ["Si", 0.5, 0.6667, 0.4882], ["Si", 0.5, 0.1667, 0.4882], ["Si", 0.6667, 0.5, 0.4882], ["Si", 0.8333, 0.8333, 0.4882], ["Si", 0.6667, 1.0, 0.4882], ["Si", 0.8333, 0.3333, 0.4882], ["Si", 0.0, 0.6667, 0.4882], ["Si", 0.0, 0.1667, 0.4882], ["C", 0.1667, 0.6667, 0.4744], ["C", 0.3333, 0.0, 0.4744], ["C", 0.1667, 0.1667, 0.4744], ["C", 0.3333, 0.5, 0.4744], ["C", 0.5, 0.8333, 0.4744], ["C", 0.5, 0.3333, 0.4744], ["C", 0.6667, 0.6667, 0.4744], ["C", 0.8333, 0.0, 0.4744], ["C", 0.6667, 0.1667, 0.4744], ["C", 0.8333, 0.5, 0.4744], ["C", 0.0, 0.8333, 0.4744], ["C", 0.0, 0.3333, 0.4744], ["Si", 0.1667, 0.6667, 0.4332], ["Si", 0.3333, 0.0, 0.4332], ["Si", 0.1667, 0.1667, 0.4332], ["Si", 0.3333, 0.5, 0.4332], ["Si", 0.5, 0.8333, 0.4332], ["Si", 0.5, 0.3333, 0.4332], ["Si", 0.6667, 0.6667, 0.4332], ["Si", 0.8333, 0.0, 0.4332], ["Si", 0.6667, 0.1667, 0.4332], ["Si", 0.8333, 0.5, 0.4332], ["Si", 0.0, 0.8333, 0.4332], ["Si", 0.0, 0.3333, 0.4332], ["C", 1.0, 0.5, 0.4196], ["C", 0.1667, 0.8333, 0.4196], ["C", 0.0, 0.0, 0.4196], ["C", 0.1667, 0.3333, 0.4196], ["C", 0.3333, 0.6667, 0.4196], ["C", 0.3333, 0.1667, 0.4196], ["C", 0.5, 0.5, 0.4196], ["C", 0.6667, 0.8333, 0.4196], ["C", 0.5, 1.0, 0.4196], ["C", 0.6667, 0.3333, 0.4196], ["C", 0.8333, 0.6667, 0.4196], ["C", 0.8333, 0.1667, 0.4196], ["Si", 1.0, 0.5, 0.3783], ["Si", 0.1667, 0.8333, 0.3783], ["Si", 0.0, 0.0, 0.3783], ["Si", 0.1667, 0.3333, 0.3783], ["Si", 0.3333, 0.6667, 0.3783], ["Si", 0.3333, 0.1667, 0.3783], ["Si", 0.5, 0.5, 0.3783], ["Si", 0.6667, 0.8333, 0.3783], ["Si", 0.5, 1.0, 0.3783], ["Si", 0.6667, 0.3333, 0.3783], ["Si", 0.8333, 0.6667, 0.3783], ["Si", 0.8333, 0.1667, 0.3783], ["C", 0.1667, 0.6667, 0.3645], ["C", 0.3333, 0.0, 0.3645], ["C", 0.1667, 0.1667, 0.3645], ["C", 0.3333, 0.5, 0.3645], ["C", 0.5, 0.8333, 0.3645], ["C", 0.5, 0.3333, 0.3645], ["C", 0.6667, 0.6667, 0.3645], ["C", 0.8333, 0.0, 0.3645], ["C", 0.6667, 0.1667, 0.3645], ["C", 0.8333, 0.5, 0.3645], ["C", 0.0, 0.8333, 0.3645], ["C", 0.0, 0.3333, 0.3645], ["H", 0.1667, 0.6667, 0.3411], ["H", 0.3333, 0.0, 0.3411], ["H", 0.1667, 0.1667, 0.3411], ["H", 0.3333, 0.5, 0.3411], ["H", 0.5, 0.8333, 0.3411], ["H", 0.5, 0.3333, 0.3411], ["H", 0.6667, 0.6667, 0.3411], ["H", 0.8333, 0.0, 0.3411], ["H", 0.6667, 0.1667, 0.3411], ["H", 0.8333, 0.5, 0.3411], ["H", 0.0, 0.8333, 0.3411], ["H", 0.0, 0.3333, 0.3411], ["Si", 0.9961, 0.5025, 0.0008], ["Si", 0.1656, 0.8352, 0.9999], ["Si", 0.0004, 0.0053, 0.9978], ["Si", 0.1657, 0.335, 0.9987], ["Si", 0.329, 0.666, 0.9999], ["Si", 0.3287, 0.1641, 1.0], ["Si", 0.4995, 0.5029, 0.9994], ["Si", 0.6661, 0.8354, 0.0004], ["Si", 0.4983, 0.0011, 0.0011], ["Si", 0.6682, 0.3369, 0.0002], ["Si", 0.8322, 0.6689, 0.0004], ["Si", 0.829, 0.1658, 0.998], ["C", 0.1644, 0.6682, 0.0137], ["C", 0.3314, 1.0, 0.0142], ["C", 0.1659, 0.1688, 0.0136], ["C", 0.3323, 0.5016, 0.0132], ["C", 0.497, 0.8333, 0.0138], ["C", 0.498, 0.3335, 0.0125], ["C", 0.6658, 0.6681, 0.0138], ["C", 0.8334, 0.0029, 0.0129], ["C", 0.6656, 0.1681, 0.0133], ["C", 0.8315, 0.5024, 0.0148], ["C", 0.9997, 0.8368, 0.0126], ["C", 0.9966, 0.3337, 0.0123], ["Si", 0.1664, 0.6671, 0.055], ["Si", 0.3327, 0.9998, 0.0552], ["Si", 0.1664, 0.167, 0.0545], ["Si", 0.3332, 0.5001, 0.0546], ["Si", 0.4994, 0.8331, 0.0549], ["Si", 0.4994, 0.3334, 0.0544], ["Si", 0.6665, 0.6668, 0.0549], ["Si", 0.834, 0.0011, 0.0543], ["Si", 0.6669, 0.1669, 0.0547], ["Si", 0.8329, 0.5004, 0.0553], ["Si", 0.0001, 0.8344, 0.0544], ["Si", 0.9991, 0.3328, 0.0542], ["C", 0.1667, 0.5, 0.0686], ["C", 0.3333, 0.8333, 0.0686], ["C", 0.1667, 1.0, 0.0686], ["C", 0.3333, 0.3333, 0.0686], ["C", 0.5, 0.6667, 0.0686], ["C", 0.5, 0.1667, 0.0686], ["C", 0.6667, 0.5, 0.0686], ["C", 0.8333, 0.8333, 0.0686], ["C", 0.6667, 1.0, 0.0686], ["C", 0.8333, 0.3333, 0.0686], ["C", 0.0, 0.6667, 0.0686], ["C", 0.0, 0.1667, 0.0686], ["Si", 0.1667, 0.5, 0.1099], ["Si", 0.3333, 0.8333, 0.1099], ["Si", 0.1667, 1.0, 0.1099], ["Si", 0.3333, 0.3333, 0.1099], ["Si", 0.5, 0.6667, 0.1099], ["Si", 0.5, 0.1667, 0.1099], ["Si", 0.6667, 0.5, 0.1099], ["Si", 0.8333, 0.8333, 0.1099], ["Si", 0.6667, 1.0, 0.1099], ["Si", 0.8333, 0.3333, 0.1099], ["Si", 0.0, 0.6667, 0.1099], ["Si", 0.0, 0.1667, 0.1099], ["C", 0.1667, 0.6667, 0.1237], ["C", 0.3333, 0.0, 0.1237], ["C", 0.1667, 0.1667, 0.1237], ["C", 0.3333, 0.5, 0.1237], ["C", 0.5, 0.8333, 0.1237], ["C", 0.5, 0.3333, 0.1237], ["C", 0.6667, 0.6667, 0.1237], ["C", 0.8333, 0.0, 0.1237], ["C", 0.6667, 0.1667, 0.1237], ["C", 0.8333, 0.5, 0.1237], ["C", 0.0, 0.8333, 0.1237], ["C", 0.0, 0.3333, 0.1237], ["Si", 0.1667, 0.6667, 0.1649], ["Si", 0.3333, 0.0, 0.1649], ["Si", 0.1667, 0.1667, 0.1649], ["Si", 0.3333, 0.5, 0.1649], ["Si", 0.5, 0.8333, 0.1649], ["Si", 0.5, 0.3333, 0.1649], ["Si", 0.6667, 0.6667, 0.1649], ["Si", 0.8333, 0.0, 0.1649], ["Si", 0.6667, 0.1667, 0.1649], ["Si", 0.8333, 0.5, 0.1649], ["Si", 0.0, 0.8333, 0.1649], ["Si", 0.0, 0.3333, 0.1649], ["C", 1.0, 0.5, 0.1785], ["C", 0.1667, 0.8333, 0.1785], ["C", 0.0, 0.0, 0.1785], ["C", 0.1667, 0.3333, 0.1785], ["C", 0.3333, 0.6667, 0.1785], ["C", 0.3333, 0.1667, 0.1785], ["C", 0.5, 0.5, 0.1785], ["C", 0.6667, 0.8333, 0.1785], ["C", 0.5, 1.0, 0.1785], ["C", 0.6667, 0.3333, 0.1785], ["C", 0.8333, 0.6667, 0.1785], ["C", 0.8333, 0.1667, 0.1785], ["Si", 1.0, 0.5, 0.2198], ["Si", 0.1667, 0.8333, 0.2198], ["Si", 0.0, 0.0, 0.2198], ["Si", 0.1667, 0.3333, 0.2198], ["Si", 0.3333, 0.6667, 0.2198], ["Si", 0.3333, 0.1667, 0.2198], ["Si", 0.5, 0.5, 0.2198], ["Si", 0.6667, 0.8333, 0.2198], ["Si", 0.5, 1.0, 0.2198], ["Si", 0.6667, 0.3333, 0.2198], ["Si", 0.8333, 0.6667, 0.2198], ["Si", 0.8333, 0.1667, 0.2198], ["C", 0.1667, 0.6667, 0.2336], ["C", 0.3333, 0.0, 0.2336], ["C", 0.1667, 0.1667, 0.2336], ["C", 0.3333, 0.5, 0.2336], ["C", 0.5, 0.8333, 0.2336], ["C", 0.5, 0.3333, 0.2336], ["C", 0.6667, 0.6667, 0.2336], ["C", 0.8333, 0.0, 0.2336], ["C", 0.6667, 0.1667, 0.2336], ["C", 0.8333, 0.5, 0.2336], ["C", 0.0, 0.8333, 0.2336], ["C", 0.0, 0.3333, 0.2336], ["H", 0.1667, 0.6667, 0.2569], ["H", 0.3333, 0.0, 0.2569], ["H", 0.1667, 0.1667, 0.2569], ["H", 0.3333, 0.5, 0.2569], ["H", 0.5, 0.8333, 0.2569], ["H", 0.5, 0.3333, 0.2569], ["H", 0.6667, 0.6667, 0.2569], ["H", 0.8333, 0.0, 0.2569], ["H", 0.6667, 0.1667, 0.2569], ["H", 0.8333, 0.5, 0.2569], ["H", 0.0, 0.8333, 0.2569], ["H", 0.0, 0.3333, 0.2569], ["Ge", 0.6304, 0.4171, 0.7074], ["Sc", 0.3587, 0.917, 0.822], ["O", 0.8216, 0.6144, 0.7938], ["O", 0.0965, 0.4783, 0.6849], ["O", 0.5051, 0.5139, 0.6332], ["O", 0.0094, 0.0203, 0.9626], ["O", 0.3861, 0.1035, 0.9125], ["O", 0.1762, 0.3179, 0.6349], ["O", 0.1661, 0.3343, 0.9636], ["O", 0.6932, 0.2165, 0.9077], ["O", 0.3158, 0.1386, 0.964], ["Sc", 0.5023, 0.8001, 0.9398], ["O", 0.874, 0.2853, 0.8595], ["Sc", 0.0133, 0.7149, 0.8253], ["O", 0.7824, 0.3905, 0.7004], ["O", 0.6574, 0.8366, 0.9654], ["Sc", 0.3342, 0.2214, 0.8824], ["O", 0.8479, 0.155, 0.6348], ["O", 0.6471, 0.8612, 0.692], ["O", 0.3442, 0.8567, 0.9209], ["O", 0.0256, 0.7214, 0.7473], ["O", 0.9571, 0.1902, 0.9102], ["Ge", 0.0635, 0.3616, 0.7742], ["O", 0.8394, 0.8047, 0.7381], ["O", 0.9264, 0.5398, 0.9146], ["Sc", 0.35, 0.4778, 0.828], ["O", 0.1285, 0.1074, 0.892], ["Ge", 0.5156, 0.5016, 0.9263], ["Sc", 0.8444, 0.9998, 0.7264], ["O", 0.5392, 0.6666, 0.9114], ["Sc", 0.9465, 0.3518, 0.7121], ["Sc", 0.6758, 0.0215, 0.6624], ["Sc", 0.4961, 0.023, 0.8916], ["O", 0.8459, 0.6925, 0.6327], ["O", 0.3321, 0.2433, 0.7509], ["Sc", 0.1731, 0.1166, 0.7854], ["O", 0.6805, 0.5576, 0.6817], ["O", 0.4995, 0.3998, 0.8079], ["Ge", 0.7868, 0.1355, 0.9245], ["Sc", 0.1528, 0.6504, 0.935], ["O", 0.324, 0.7866, 0.6832], ["O", 0.4901, 0.9995, 0.9647], ["O", 0.1854, 0.7912, 0.8531], ["O", 0.0258, 0.0987, 0.822], ["O", 0.6709, 0.4878, 0.9167], ["O", 0.8618, 0.515, 0.8435], ["Ge", 0.8737, 0.9255, 0.8271], ["O", 0.242, 0.0071, 0.7006], ["O", 0.0072, 0.9986, 0.6309], ["O", 0.3935, 0.5577, 0.6807], ["O", 0.2119, 0.3486, 0.7876], ["Sc", 0.0151, 0.1529, 0.6619], ["O", 0.5419, 0.0498, 0.6904], ["Ge", 0.813, 0.511, 0.9456], ["O", 0.1626, 0.8635, 0.6344], ["Sc", 0.3627, 0.3509, 0.6604], ["Sc", 0.6858, 0.5632, 0.8315], ["O", 0.5068, 0.0012, 0.6341], ["O", 0.4508, 0.288, 0.6958], ["O", 0.5825, 0.3687, 0.8582], ["Sc", 0.0267, 0.1821, 0.8666], ["O", 0.9545, 0.941, 0.6814], ["O", 0.4447, 0.0925, 0.8536], ["O", 0.555, 0.6342, 0.8457], ["Sc", 0.844, 0.5135, 0.6598], ["O", 0.1798, 0.8413, 0.963], ["O", 0.6468, 0.9612, 0.9106], ["O", 0.0793, 0.0513, 0.7383], ["O", 0.5123, 0.8983, 0.8042], ["O", 0.9945, 0.7213, 0.6793], ["O", 0.3461, 0.1048, 0.8053], ["O", 0.3338, 0.8106, 0.7452], ["O", 0.2519, 0.3101, 0.8531], ["O", 0.5056, 0.5131, 0.9639], ["O", 0.3554, 0.355, 0.9143], ["O", 0.6651, 0.8426, 0.6344], ["Ge", 0.2589, 0.6832, 0.8667], ["O", 0.687, 0.3602, 0.6347], ["Ge", 0.5052, 0.2414, 0.8262], ["O", 0.8011, 0.9701, 0.8576], ["O", 0.9721, 0.4011, 0.8008], ["Ge", 0.8978, 0.7583, 0.7697], ["Ge", 0.1714, 0.6992, 0.7609], ["O", 0.762, 0.8573, 0.7954], ["Sc", 0.616, 0.7978, 0.8742], ["O", 0.3179, 0.6654, 0.9637], ["Ge", 0.2533, 0.1656, 0.717], ["Sc", 0.4686, 0.4456, 0.7663], ["Sc", 0.3646, 0.9941, 0.666], ["Ge", 0.5899, 0.8269, 0.7817], ["O", 0.9882, 0.5194, 0.9651], ["O", 0.4872, 0.6371, 0.7778], ["O", 0.1999, 0.5879, 0.8985], ["Sc", 0.1244, 0.1803, 0.9352], ["O", 0.6493, 0.9259, 0.7484], ["O", 0.0307, 0.8931, 0.793], ["O", 0.8709, 0.1499, 0.693], ["O", 0.8714, 0.771, 0.8427], ["O", 0.9919, 0.5167, 0.6334], ["Sc", 0.4874, 0.8782, 0.7156], ["Ge", 0.3393, 0.9985, 0.9454], ["Sc", 0.0332, 0.8547, 0.7134], ["O", 0.6295, 0.4735, 0.7424], ["O", 0.2443, 0.5752, 0.8374], ["Sc", 0.7745, 0.4036, 0.8857], ["O", 0.8138, 0.1617, 0.9621], ["O", 0.1101, 0.5139, 0.7506], ["Sc", 0.6027, 0.6832, 0.6663], ["O", 0.4457, 0.8329, 0.8662], ["O", 0.1902, 0.2403, 0.6898], ["O", 0.3459, 0.1724, 0.6362], ["O", 0.6676, 0.2574, 0.811], ["O", 0.6866, 0.3515, 0.9644], ["Ge", 0.2633, 0.6095, 0.6706], ["O", 0.1812, 0.7471, 0.7975], ["Ge", 0.9954, 0.8445, 0.6523], ["O", 0.9502, 0.2307, 0.7486], ["O", 0.3115, 0.6507, 0.6335], ["O", 0.8316, 0.6627, 0.9644], ["Ge", 0.8405, 0.3478, 0.8275]]}, "structure_after_r2scan": {"lattice_angstrom": [[9.228, 5.328, 0.0], [-9.228, 5.328, 0.0], [0.0, 0.0, 45.823]], "sites_fractional": [["Si", 0.0001, 0.5022, 0.5986], ["Si", 0.168, 0.8365, 0.598], ["Si", 0.0019, 0.9996, 0.5954], ["Si", 0.1698, 0.331, 0.5991], ["Si", 0.3291, 0.6617, 0.5984], ["Si", 0.3372, 0.1665, 0.5996], ["Si", 0.5019, 0.5003, 0.5975], ["Si", 0.6663, 0.8332, 0.5983], ["Si", 0.5028, 0.9992, 0.5985], ["Si", 0.6702, 0.3365, 0.5996], ["Si", 0.8343, 0.6685, 0.5962], ["Si", 0.8376, 0.1661, 0.5991], ["C", 0.167, 0.6688, 0.5848], ["C", 0.3363, 0.0006, 0.5852], ["C", 0.17, 0.1663, 0.5844], ["C", 0.3334, 0.4983, 0.5846], ["C", 0.4985, 0.8305, 0.585], ["C", 0.5017, 0.3329, 0.585], ["C", 0.6674, 0.6679, 0.5843], ["C", 0.8337, 0.9991, 0.5841], ["C", 0.67, 0.1675, 0.5857], ["C", 0.8341, 0.5016, 0.584], ["C", 0.0018, 0.8333, 0.5834], ["C", 0.0031, 0.3343, 0.5858], ["Si", 0.1667, 0.6673, 0.5434], ["Si", 0.334, 0.0002, 0.5435], ["Si", 0.1679, 0.1672, 0.5432], ["Si", 0.3328, 0.4992, 0.5433], ["Si", 0.4994, 0.8325, 0.5435], ["Si", 0.5001, 0.3328, 0.5436], ["Si", 0.6665, 0.6668, 0.543], ["Si", 0.8329, 0.9998, 0.543], ["Si", 0.6674, 0.1671, 0.5438], ["Si", 0.8331, 0.5, 0.5431], ["Si", 0.0005, 0.8329, 0.5425], ["Si", 0.0005, 0.3334, 0.5438], ["C", 0.1667, 0.5, 0.5295], ["C", 0.3333, 0.8333, 0.5295], ["C", 0.1667, 1.0, 0.5295], ["C", 0.3333, 0.3333, 0.5295], ["C", 0.5, 0.6667, 0.5295], ["C", 0.5, 0.1667, 0.5295], ["C", 0.6667, 0.5, 0.5295], ["C", 0.8333, 0.8333, 0.5295], ["C", 0.6667, 1.0, 0.5295], ["C", 0.8333, 0.3333, 0.5295], ["C", 0.0, 0.6667, 0.5295], ["C", 0.0, 0.1667, 0.5295], ["Si", 0.1667, 0.5, 0.4882], ["Si", 0.3333, 0.8333, 0.4882], ["Si", 0.1667, 1.0, 0.4882], ["Si", 0.3333, 0.3333, 0.4882], ["Si", 0.5, 0.6667, 0.4882], ["Si", 0.5, 0.1667, 0.4882], ["Si", 0.6667, 0.5, 0.4882], ["Si", 0.8333, 0.8333, 0.4882], ["Si", 0.6667, 1.0, 0.4882], ["Si", 0.8333, 0.3333, 0.4882], ["Si", 0.0, 0.6667, 0.4882], ["Si", 0.0, 0.1667, 0.4882], ["C", 0.1667, 0.6667, 0.4744], ["C", 0.3333, 0.0, 0.4744], ["C", 0.1667, 0.1667, 0.4744], ["C", 0.3333, 0.5, 0.4744], ["C", 0.5, 0.8333, 0.4744], ["C", 0.5, 0.3333, 0.4744], ["C", 0.6667, 0.6667, 0.4744], ["C", 0.8333, 0.0, 0.4744], ["C", 0.6667, 0.1667, 0.4744], ["C", 0.8333, 0.5, 0.4744], ["C", 0.0, 0.8333, 0.4744], ["C", 0.0, 0.3333, 0.4744], ["Si", 0.1667, 0.6667, 0.4332], ["Si", 0.3333, 0.0, 0.4332], ["Si", 0.1667, 0.1667, 0.4332], ["Si", 0.3333, 0.5, 0.4332], ["Si", 0.5, 0.8333, 0.4332], ["Si", 0.5, 0.3333, 0.4332], ["Si", 0.6667, 0.6667, 0.4332], ["Si", 0.8333, 0.0, 0.4332], ["Si", 0.6667, 0.1667, 0.4332], ["Si", 0.8333, 0.5, 0.4332], ["Si", 0.0, 0.8333, 0.4332], ["Si", 0.0, 0.3333, 0.4332], ["C", 1.0, 0.5, 0.4196], ["C", 0.1667, 0.8333, 0.4196], ["C", 0.0, 0.0, 0.4196], ["C", 0.1667, 0.3333, 0.4196], ["C", 0.3333, 0.6667, 0.4196], ["C", 0.3333, 0.1667, 0.4196], ["C", 0.5, 0.5, 0.4196], ["C", 0.6667, 0.8333, 0.4196], ["C", 0.5, 1.0, 0.4196], ["C", 0.6667, 0.3333, 0.4196], ["C", 0.8333, 0.6667, 0.4196], ["C", 0.8333, 0.1667, 0.4196], ["Si", 1.0, 0.5, 0.3783], ["Si", 0.1667, 0.8333, 0.3783], ["Si", 0.0, 0.0, 0.3783], ["Si", 0.1667, 0.3333, 0.3783], ["Si", 0.3333, 0.6667, 0.3783], ["Si", 0.3333, 0.1667, 0.3783], ["Si", 0.5, 0.5, 0.3783], ["Si", 0.6667, 0.8333, 0.3783], ["Si", 0.5, 1.0, 0.3783], ["Si", 0.6667, 0.3333, 0.3783], ["Si", 0.8333, 0.6667, 0.3783], ["Si", 0.8333, 0.1667, 0.3783], ["C", 0.1667, 0.6667, 0.3645], ["C", 0.3333, 0.0, 0.3645], ["C", 0.1667, 0.1667, 0.3645], ["C", 0.3333, 0.5, 0.3645], ["C", 0.5, 0.8333, 0.3645], ["C", 0.5, 0.3333, 0.3645], ["C", 0.6667, 0.6667, 0.3645], ["C", 0.8333, 0.0, 0.3645], ["C", 0.6667, 0.1667, 0.3645], ["C", 0.8333, 0.5, 0.3645], ["C", 0.0, 0.8333, 0.3645], ["C", 0.0, 0.3333, 0.3645], ["H", 0.1667, 0.6667, 0.3411], ["H", 0.3333, 0.0, 0.3411], ["H", 0.1667, 0.1667, 0.3411], ["H", 0.3333, 0.5, 0.3411], ["H", 0.5, 0.8333, 0.3411], ["H", 0.5, 0.3333, 0.3411], ["H", 0.6667, 0.6667, 0.3411], ["H", 0.8333, 0.0, 0.3411], ["H", 0.6667, 0.1667, 0.3411], ["H", 0.8333, 0.5, 0.3411], ["H", 0.0, 0.8333, 0.3411], ["H", 0.0, 0.3333, 0.3411], ["Si", 0.996, 0.5005, 0.0011], ["Si", 0.1653, 0.8332, 0.0], ["Si", 0.9997, 0.0025, 0.9982], ["Si", 0.1654, 0.3324, 0.9986], ["Si", 0.3287, 0.6635, 0.0003], ["Si", 0.3286, 0.1618, 0.9999], ["Si", 0.4988, 0.5002, 0.9998], ["Si", 0.6657, 0.833, 0.0005], ["Si", 0.4984, 0.9991, 0.0012], ["Si", 0.6679, 0.3347, 0.0003], ["Si", 0.8317, 0.6672, 0.0006], ["Si", 0.8288, 0.1637, 0.9976], ["C", 0.1643, 0.6664, 0.0138], ["C", 0.3315, 0.9983, 0.0141], ["C", 0.1659, 0.1668, 0.0135], ["C", 0.3318, 0.4992, 0.0133], ["C", 0.497, 0.8316, 0.0138], ["C", 0.4977, 0.3313, 0.0124], ["C", 0.6653, 0.666, 0.0138], ["C", 0.8328, 0.0011, 0.0129], ["C", 0.6657, 0.1664, 0.0131], ["C", 0.8312, 0.5006, 0.0148], ["C", 0.9993, 0.8347, 0.0127], ["C", 0.9964, 0.3317, 0.0121], ["Si", 0.1663, 0.6668, 0.055], ["Si", 0.3327, 0.9995, 0.0551], ["Si", 0.1665, 0.1667, 0.0545], ["Si", 0.333, 0.4996, 0.0546], ["Si", 0.4992, 0.8327, 0.055], ["Si", 0.4993, 0.3328, 0.0544], ["Si", 0.6664, 0.6665, 0.0549], ["Si", 0.8337, 0.0008, 0.0543], ["Si", 0.667, 0.1666, 0.0547], ["Si", 0.8328, 0.5, 0.0554], ["Si", 0.0, 0.8339, 0.0545], ["Si", 0.9989, 0.3322, 0.0542], ["C", 0.1667, 0.5, 0.0686], ["C", 0.3333, 0.8333, 0.0686], ["C", 0.1667, 1.0, 0.0686], ["C", 0.3333, 0.3333, 0.0686], ["C", 0.5, 0.6667, 0.0686], ["C", 0.5, 0.1667, 0.0686], ["C", 0.6667, 0.5, 0.0686], ["C", 0.8333, 0.8333, 0.0686], ["C", 0.6667, 1.0, 0.0686], ["C", 0.8333, 0.3333, 0.0686], ["C", 0.0, 0.6667, 0.0686], ["C", 0.0, 0.1667, 0.0686], ["Si", 0.1667, 0.5, 0.1099], ["Si", 0.3333, 0.8333, 0.1099], ["Si", 0.1667, 1.0, 0.1099], ["Si", 0.3333, 0.3333, 0.1099], ["Si", 0.5, 0.6667, 0.1099], ["Si", 0.5, 0.1667, 0.1099], ["Si", 0.6667, 0.5, 0.1099], ["Si", 0.8333, 0.8333, 0.1099], ["Si", 0.6667, 1.0, 0.1099], ["Si", 0.8333, 0.3333, 0.1099], ["Si", 0.0, 0.6667, 0.1099], ["Si", 0.0, 0.1667, 0.1099], ["C", 0.1667, 0.6667, 0.1237], ["C", 0.3333, 0.0, 0.1237], ["C", 0.1667, 0.1667, 0.1237], ["C", 0.3333, 0.5, 0.1237], ["C", 0.5, 0.8333, 0.1237], ["C", 0.5, 0.3333, 0.1237], ["C", 0.6667, 0.6667, 0.1237], ["C", 0.8333, 0.0, 0.1237], ["C", 0.6667, 0.1667, 0.1237], ["C", 0.8333, 0.5, 0.1237], ["C", 0.0, 0.8333, 0.1237], ["C", 0.0, 0.3333, 0.1237], ["Si", 0.1667, 0.6667, 0.1649], ["Si", 0.3333, 0.0, 0.1649], ["Si", 0.1667, 0.1667, 0.1649], ["Si", 0.3333, 0.5, 0.1649], ["Si", 0.5, 0.8333, 0.1649], ["Si", 0.5, 0.3333, 0.1649], ["Si", 0.6667, 0.6667, 0.1649], ["Si", 0.8333, 0.0, 0.1649], ["Si", 0.6667, 0.1667, 0.1649], ["Si", 0.8333, 0.5, 0.1649], ["Si", 0.0, 0.8333, 0.1649], ["Si", 0.0, 0.3333, 0.1649], ["C", 1.0, 0.5, 0.1785], ["C", 0.1667, 0.8333, 0.1785], ["C", 0.0, 0.0, 0.1785], ["C", 0.1667, 0.3333, 0.1785], ["C", 0.3333, 0.6667, 0.1785], ["C", 0.3333, 0.1667, 0.1785], ["C", 0.5, 0.5, 0.1785], ["C", 0.6667, 0.8333, 0.1785], ["C", 0.5, 1.0, 0.1785], ["C", 0.6667, 0.3333, 0.1785], ["C", 0.8333, 0.6667, 0.1785], ["C", 0.8333, 0.1667, 0.1785], ["Si", 1.0, 0.5, 0.2198], ["Si", 0.1667, 0.8333, 0.2198], ["Si", 0.0, 0.0, 0.2198], ["Si", 0.1667, 0.3333, 0.2198], ["Si", 0.3333, 0.6667, 0.2198], ["Si", 0.3333, 0.1667, 0.2198], ["Si", 0.5, 0.5, 0.2198], ["Si", 0.6667, 0.8333, 0.2198], ["Si", 0.5, 1.0, 0.2198], ["Si", 0.6667, 0.3333, 0.2198], ["Si", 0.8333, 0.6667, 0.2198], ["Si", 0.8333, 0.1667, 0.2198], ["C", 0.1667, 0.6667, 0.2336], ["C", 0.3333, 0.0, 0.2336], ["C", 0.1667, 0.1667, 0.2336], ["C", 0.3333, 0.5, 0.2336], ["C", 0.5, 0.8333, 0.2336], ["C", 0.5, 0.3333, 0.2336], ["C", 0.6667, 0.6667, 0.2336], ["C", 0.8333, 0.0, 0.2336], ["C", 0.6667, 0.1667, 0.2336], ["C", 0.8333, 0.5, 0.2336], ["C", 0.0, 0.8333, 0.2336], ["C", 0.0, 0.3333, 0.2336], ["H", 0.1667, 0.6667, 0.2569], ["H", 0.3333, 0.0, 0.2569], ["H", 0.1667, 0.1667, 0.2569], ["H", 0.3333, 0.5, 0.2569], ["H", 0.5, 0.8333, 0.2569], ["H", 0.5, 0.3333, 0.2569], ["H", 0.6667, 0.6667, 0.2569], ["H", 0.8333, 0.0, 0.2569], ["H", 0.6667, 0.1667, 0.2569], ["H", 0.8333, 0.5, 0.2569], ["H", 0.0, 0.8333, 0.2569], ["H", 0.0, 0.3333, 0.2569], ["Ge", 0.6309, 0.3998, 0.707], ["Sc", 0.3544, 0.8899, 0.8214], ["O", 0.8174, 0.5812, 0.7931], ["O", 0.0951, 0.4576, 0.6845], ["O", 0.5043, 0.5052, 0.6332], ["O", 0.0083, 0.0147, 0.963], ["O", 0.3998, 0.1016, 0.9128], ["O", 0.1772, 0.3149, 0.6352], ["O", 0.1662, 0.3296, 0.9635], ["O", 0.7028, 0.2107, 0.9051], ["O", 0.3159, 0.1343, 0.9637], ["Sc", 0.502, 0.7944, 0.9401], ["O", 0.8927, 0.2403, 0.8543], ["Sc", 0.0087, 0.6756, 0.8245], ["O", 0.7826, 0.374, 0.6997], ["O", 0.6565, 0.8316, 0.9655], ["Sc", 0.3346, 0.2077, 0.8829], ["O", 0.8468, 0.1503, 0.635], ["O", 0.6531, 0.848, 0.6921], ["O", 0.3425, 0.85, 0.9208], ["O", 0.0263, 0.6922, 0.7462], ["O", 0.9584, 0.1734, 0.9099], ["Ge", 0.0535, 0.3318, 0.774], ["O", 0.8419, 0.7798, 0.738], ["O", 0.9218, 0.5359, 0.9147], ["Sc", 0.3449, 0.4529, 0.8269], ["O", 0.1327, 0.0897, 0.8936], ["Ge", 0.5087, 0.491, 0.9269], ["Sc", 0.8384, 0.9696, 0.724], ["O", 0.5323, 0.6549, 0.9118], ["Sc", 0.9447, 0.3319, 0.7121], ["Sc", 0.6769, 0.0099, 0.6622], ["Sc", 0.4966, 0.0086, 0.8913], ["O", 0.8422, 0.6859, 0.6332], ["O", 0.3301, 0.2216, 0.7511], ["Sc", 0.1671, 0.0849, 0.7855], ["O", 0.6787, 0.5433, 0.6822], ["O", 0.496, 0.3712, 0.8075], ["Ge", 0.7902, 0.127, 0.9238], ["Sc", 0.1539, 0.6478, 0.9358], ["O", 0.3184, 0.7674, 0.6841], ["O", 0.4898, 0.9944, 0.9647], ["O", 0.1801, 0.7643, 0.8523], ["O", 0.0254, 0.061, 0.8222], ["O", 0.6655, 0.4814, 0.9172], ["O", 0.8566, 0.4777, 0.8447], ["Ge", 0.8714, 0.8904, 0.8275], ["O", 0.244, 0.9908, 0.7009], ["O", 0.0046, 0.9911, 0.6317], ["O", 0.3964, 0.5492, 0.681], ["O", 0.1972, 0.3157, 0.7886], ["Sc", 0.0172, 0.148, 0.6616], ["O", 0.5391, 0.0269, 0.6912], ["Ge", 0.8161, 0.5089, 0.9466], ["O", 0.1615, 0.857, 0.6347], ["Sc", 0.3639, 0.3388, 0.6603], ["Sc", 0.6806, 0.5369, 0.8306], ["O", 0.5072, 0.9952, 0.6345], ["O", 0.4505, 0.2737, 0.6959], ["O", 0.573, 0.3454, 0.8585], ["Sc", 0.0253, 0.1531, 0.8656], ["O", 0.9554, 0.9282, 0.6825], ["O", 0.4371, 0.0668, 0.8533], ["O", 0.5529, 0.6084, 0.8459], ["Sc", 0.8439, 0.5021, 0.6595], ["O", 0.1808, 0.8385, 0.963], ["O", 0.6468, 0.9528, 0.9106], ["O", 0.0788, 0.0299, 0.7381], ["O", 0.511, 0.871, 0.8048], ["O", 0.9945, 0.7093, 0.6787], ["O", 0.3427, 0.0767, 0.8046], ["O", 0.3366, 0.7807, 0.7459], ["O", 0.2497, 0.2832, 0.8518], ["O", 0.5019, 0.5071, 0.9642], ["O", 0.3513, 0.3443, 0.9142], ["O", 0.6637, 0.8354, 0.6345], ["Ge", 0.2565, 0.6625, 0.8676], ["O", 0.6849, 0.3538, 0.6347], ["Ge", 0.4995, 0.2143, 0.8262], ["O", 0.8013, 0.9339, 0.8584], ["O", 0.9596, 0.3815, 0.7984], ["Ge", 0.8971, 0.7251, 0.7688], ["Ge", 0.1711, 0.669, 0.7603], ["O", 0.7546, 0.8197, 0.7967], ["Sc", 0.61, 0.7737, 0.8739], ["O", 0.3175, 0.6623, 0.9641], ["Ge", 0.2512, 0.1476, 0.7169], ["Sc", 0.47, 0.4202, 0.766], ["Sc", 0.3621, 0.9717, 0.6666], ["Ge", 0.586, 0.7959, 0.7824], ["O", 0.9878, 0.518, 0.9653], ["O", 0.4788, 0.6048, 0.7802], ["O", 0.1972, 0.5755, 0.9001], ["Sc", 0.1263, 0.1724, 0.9358], ["O", 0.6462, 0.8905, 0.7487], ["O", 0.0289, 0.8602, 0.7921], ["O", 0.8693, 0.1329, 0.6926], ["O", 0.8706, 0.7353, 0.8422], ["O", 0.9944, 0.5116, 0.6335], ["Sc", 0.4873, 0.8538, 0.7155], ["Ge", 0.3414, 0.9946, 0.9454], ["Sc", 0.0364, 0.8355, 0.7135], ["O", 0.6322, 0.4534, 0.7424], ["O", 0.2446, 0.5511, 0.8392], ["Sc", 0.7589, 0.4008, 0.8875], ["O", 0.8138, 0.1582, 0.9615], ["O", 0.1105, 0.485, 0.7499], ["Sc", 0.6055, 0.6701, 0.6652], ["O", 0.4423, 0.813, 0.8669], ["O", 0.1904, 0.2253, 0.69], ["O", 0.3434, 0.168, 0.6357], ["O", 0.6624, 0.2266, 0.8126], ["O", 0.687, 0.3485, 0.9644], ["Ge", 0.2608, 0.5924, 0.6701], ["O", 0.1791, 0.7146, 0.797], ["Ge", 0.9939, 0.8354, 0.6524], ["O", 0.9405, 0.2036, 0.7481], ["O", 0.3137, 0.646, 0.6337], ["O", 0.831, 0.6601, 0.9646], ["Ge", 0.8386, 0.3134, 0.8277]]}, "definitions": "The barrier for holes is the channel's valence edge less the insulator's, and that for electrons is the insulator's conduction edge less the channel's. By our own rule, the glass's valence edge passes over one filled level for every 20 anions, which in oxides usually puts it 0.2 to 0.7 eV under the highest, and with nitrogen can put it further. Its conduction edge passes over up to as many empty levels that are spread over fewer than ten atoms.", "run_times": ["r²SCAN and HSE06 on the channel's crystal (8 atoms): 8 s on 16 vCPUs (Intel Xeon).", "melt, quench and vibrations of the glass with PET-MAD, 6 runs (108 atoms): 960 to 2,098 s each on 4 vCPUs (AMD EPYC, Intel Xeon).", "r²SCAN relaxation of the glass in the DFT code, 6 runs (108 atoms): 182 to 1,294 s each on 16 vCPUs (Intel Xeon).", "levels of the glass in the DFT code, once with HSE06 and twice with dielectric-dependent PBE0, 6 runs (108 atoms): 480 to 925 s each on 16 vCPUs (Intel Xeon).", "melt and quench of the insulator on the channel with PET-MAD, 10 runs (288 atoms): 1,098 to 3,209 s each on 16 vCPUs (AMD EPYC).", "r²SCAN relaxation of the stack in the DFT code, 10 runs (384 atoms): 217 to 687 s each on 16 vCPUs (Intel Xeon)."]}